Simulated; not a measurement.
{"formula": "SmPd2Ge", "space_group": "Pnma", "property": "optical response and colour of a metal", "method": {"name": "r²SCAN", "program": "our DFT code", "known_error": "In our tests on 21 metals, its reflectance near 633 nm missed the measured one by 4 percentage points in the median, but by 19 to 28 in copper, TiN and AuAl₂, and in an earlier test by 38 in VN."}, "notes": ["The spectrum is that of independent particles, without local fields or spin–orbit coupling. The free electrons' damping isn't calculated, but taken as 0.1 eV. The transitions between bands are smeared by 0.1 eV, and their lifetimes, which would smooth peaks and dips, are left out.", "A reflectance is a flat surface's at normal incidence, and the colour is that of its mirror reflection in daylight. They and ε are means over polarisations. The film is free-standing and has that mean ε, and the sunlight is AM1.5G. The sphere is far smaller than the wavelength, and a value for a range is a mean over photon energy.", "The 4f electrons of Sm are held in the core, so every transition from or to them is missing.", "The lowest plasmon is taken as the first energy at which ε₁ rises through zero with an ε₂ under 2, or under 5 if that zero is sharp. The strongest peak of energy loss can lie far higher. Over 8 eV ε₁ often grazes zero, so the plasmon can be many eV wide, and another zero could have counted. Its energy hasn't been tested against measurement.", "The remaining notes are on the crystal's structure and ground state.", "Sm is calculated as trivalent, with its 4f electrons held in the core, so their moment and levels are left out. Its PAW file is pslibrary's, regenerated with an added f projector that was set by agreement with VASP."], "values": {"unscreened_plasma_energy_of_free_electrons_eV": 2.29, "least_unscreened_plasma_energy_over_polarisations_eV": 1.75, "polarisation_of_plasmon_and_onset": "along b", "lowest_plasmon_eV": 13.12, "interband_onset_eV": null, "reflectance_percent": {"450 nm": 45, "550 nm": 55, "633 nm": 55, "650 nm": 54}, "permittivity_at_633_nm": {"ε1": 1.5, "ε2": 24}, "interband_ε2": {"0.5 eV": 49, "0.75 eV": 35, "1 eV": 30, "1.25 eV": 27, "1.5 eV": 25, "2 eV": 23, "3 eV": 12, "5 eV": 7.6}, "colour_CIELAB": {"L*": 78, "a*": -2, "b*": 8, "C*": 9}, "sunlight_absorbed_by_an_opaque_piece_percent": 46, "daylight_through_a_10_nm_film_percent": 24, "width_of_hyperbolic_range_eV": 0.0, "absorption_of_a_small_sphere_in_water_um2_per_um3": {"400 to 700 nm": 16, "700 to 1350 nm": 4.6}, "mean_interband_ε2_from_800_to_2500_nm": 32}, "structure": {"cell": {"a": 7.531, "b": 7.036, "c": 5.66}, "sites": [["Sm", "4c", 0.0318, 0.25, 0.1486], ["Pd", "8d", 0.1788, 0.0519, 0.5885], ["Ge", "4c", 0.3784, 0.25, 0.8508]], "relaxed_in": "r²SCAN", "starting_structure": "a calculated one from the Materials Project"}, "ground_state": {"method": "r²SCAN", "program": "our DFT code", "energy_above_hull_meV_per_atom": 0, "magnetic_order_without_4f_moments": "none"}, "notes_on_the_results": {"notes": ["The free electrons' plasma energy is 2.29 eV (2.4 along a, 2.6 along b and 1.8 along c). The plasmon is given for light polarised along b, where the crystal conducts best. That polarisation's ε₁ first rises through zero at 0.41 eV, but with an ε₂ of 62 that is too damped to count as a plasmon. The lowest zero that is sharp, or has little loss, is the plasmon at 13.12 eV.", "For light polarised along b, the ε₂ of the transitions between bands is already over 1 at 0.3 eV, the lowest energy that is looked at, so no onset is given. A clear window, in which it stays under 1 just above the plasmon, is looked for only where the plasmon lies under 5 eV.", "At 633 nm, by axis, ε is −0.30 + 32i along a, 1.5 + 18i along b and 3.2 + 21i along c. Depending on the polarisation, it reflects 61% along a, 51% along b and 52% along c, a contrast of 10 points.", "The absorption of a small sphere of it in water has no strong, clear peak between 0.5 and 5 eV, but rises to 63 μm² per μm³ by 5 eV. The sphere's plasmon needs ε₁ near −3.5 and a small ε₂.", "From 2.86 eV to 5.08 eV, ε₁ is negative for one polarisation and positive for another, and that is the widest of several such stretches. But to count as hyperbolic it has to be larger in size than ε₂ in both, and no such range is 0.05 eV wide. Within that stretch it comes nearest at 3.89 eV, where ε is −0.93 + 9.7i along a, −1.5 + 9.1i along b and 1.7 + 10i along c."]}, "run_times": {"this_property": ["Our DFT code, r²SCAN single point with independent-particle optics (16 atoms, 210 k-points, 147 empty bands, k·p interpolation between the k-points): 83 min on 4 vCPUs (AMD EPYC)."]}}